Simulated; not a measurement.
{"formula": "RuSe2", "space_group": "P2_1/m", "property": "effective masses", "method": {"name": "r²SCAN+rVV10 without spin–orbit coupling or phonons, as the bare bands' conductivity masses, averaged over each edge's carriers at 300 K", "program": "The DFT code and BoltzTraP2 26.3.1", "known_error": "We have no test on the edges of a gap that may lie between d levels, whose masses depend strongly on the functional."}, "notes": ["The layers lie in the ab plane.", "A carrier's mass is the harmonic mean over directions.", "The distance to the next band is the least at one k-point, among the states within 0.1 eV of the edge.", "Coordinates of k are in the reciprocal axes of the conventional cell."], "caution": "Some of these results are doubtful; see the notes after them.", "values": {"electron_mass_mₑ": 1.2, "electron_masses_by_direction_mₑ": {"along c": 0.98, "along b": 1.0, "along a": 1.8}, "electron_mass_within_layers_mₑ": 1.3, "electron_density_of_states_mass_mₑ": 1.8, "effective_density_of_conduction_states_at_300_K_per_cm3": 6.1e+19, "conduction_bottom_at": "zone-boundary point k = (0, 0, 0.5)", "distance_to_the_next_conduction_band_eV": 0.0, "hole_mass_mₑ": 0.68, "hole_masses_by_direction_mₑ": {"at 14° from c": 0.32, "at 14° from the normal to the bc plane": 1.4, "along b": 1.8}, "hole_mass_within_layers_mₑ": 1.4, "hole_density_of_states_mass_mₑ": 1.7, "effective_density_of_valence_states_at_300_K_per_cm3": 5.4e+19, "valence_top_at": "near k = (0, 0.12, 0)", "distance_to_the_next_valence_band_eV": 0.7}, "structure": {"cell": {"a": 5.781, "b": 3.577, "c": 5.849, "beta": 89.44}, "sites": [["Ru", "2e", 0.1992, 0.25, 0], ["Se", "2e", 0.5858, 0.25, 0.2133], ["Se", "2e", 0.9027, 0.25, 0.7228]], "relaxed_in": "r²SCAN+rVV10", "starting_structure": "a calculated one from the Alexandria database"}, "ground_state": {"method": "r²SCAN+rVV10", "program": "dft", "energy_above_hull_meV_per_atom": 139, "magnetic_order": "none"}, "notes_on_the_results": {"notes": ["HSE06 puts the conduction bottom near k = (0.5, 0.45, 0), so the electrons' masses may differ from these.", "The gap of these bands, 0.16 eV, is well under HSE06's with spin–orbit coupling, 0.37, but HSE06 can overstate the gaps of such compounds, so either may be the nearer.", "The remaining notes are on the crystal's structure and ground state.", "The crystal lies 139 meV per atom above another structure of this formula, a measured one (COD 9014395) in space group Pa-3.", "In r²SCAN+rVV10, a gap as narrow as this crystal's is often half the real one, or less."]}, "run_times": {"this_property": ["r²SCAN+rVV10 single point with band energies, 2 runs (6 atoms, 180 k-points): 4 s (bands at 1 k-point) and 6 s (bands at 117 k-points) on 4 vCPUs (AMD EPYC).", "r²SCAN+rVV10 single point with band energies, 4 runs (6 atoms, 180 k-points): from 4 s (bands at 261 k-points) to 10 s (bands at 320 k-points) on 16 vCPUs, summing to 27 s.", "BoltzTraP2, band interpolation and Boltzmann transport (6 atoms, 3 bands, 624 irreducible k-points): 11 s on 4 vCPUs (Intel Xeon).", "Together these used 8.6 vCPU-minutes."]}}